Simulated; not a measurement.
{"formula": "Yb2GeSe4", "space_group": "P2_1/m", "property": "surface energy and work function", "of": {"face": "(1 0 0)", "termination": "Ge (out of YbGe), with 2 Se at 1.16 Å, Yb (out of YbGe) at 3.27 Å and Yb at 3.40 Å beneath it as cut"}, "method": {"name": "r²SCAN+rVV10 on a slab", "program": "dft", "known_error": "In our r²SCAN tests on four faces of Fe and Ni, work functions were 0.25 to 1.0 eV too low, and Fe's mean surface energy matched measurement; other magnets' are untested."}, "notes": ["The slab was started in the crystal's magnetic order, and no other was tried at the face.", "Its f electrons can settle in other orbitals than the crystal's, which isn't checked directly. In our tests that moved a metal's surface energy by about 0.1 J/m², and made an oxide's far too high.", "The surface stress is rough: in our test on one face of a metal, it went from 0.8 to 1.9 N/m with the mesh and the thickness.", "The cut isn't flat, but goes round some atoms.", "The slab is bare and stoichiometric. A learned potential (PET-OMat) chose its cut, and r²SCAN+rVV10 relaxed it from the crystal's own positions, with its middle held. A reconstruction may have been missed, and no other thickness was tried.", "The values leave out spin–orbit coupling.", "The remaining notes are on the crystal's structure and ground state.", "A real form can lie above another if it is made at high pressure or temperature. DFT can also misrank two forms, as r²SCAN puts rutile above anatase, and hcp Co above bcc.", "r²SCAN binds trivalent Yb too weakly, by about 0.6 eV for each Yb atom beyond its usual error, and divalent YbCl₂ by 0.4, in our tests against measurement."], "caution": "Some of these results are doubtful; see the notes after them.", "values": {"surface_energy_J_per_m2": null, "work_function_eV": 4.95, "tensile_surface_stress_averaged_over_directions_N_per_m": 1.3, "outer_atoms_move_out_from_slab_middle_A": {"Ge": 0.03}}, "structure": {"cell": {"a": 6.727, "b": 6.869, "c": 7.846, "beta": 106.76}, "sites": [["Yb", "2e", 0.2403, 0.25, 0.0635], ["Yb", "2e", 0.2203, 0.25, 0.5512], ["Ge", "2e", 0.7483, 0.25, 0.1854], ["Se", "2e", 0.5725, 0.25, 0.4076], ["Se", "2e", 0.5642, 0.25, 0.8768], ["Se", "4f", -0.0028, 0.5062, 0.246]], "relaxed_in": "r²SCAN+rVV10", "starting_structure": "a calculated one from the Materials Project", "slab": {"atoms": 28, "thickness_A": 12.9, "surface_cell": {"a": 6.87, "b": 7.85, "gamma": 90.0}}}, "ground_state": {"method": "r²SCAN+rVV10", "program": "dft", "energy_above_hull_meV_per_atom": 135, "magnetic_order": "ferromagnetic", "kind_of_order_is_decided_in_this_method": false}, "notes_on_the_results": {"notes": ["Relaxed in a learned potential, the crystal would itself distort in this face's cell. That may have lowered the surface energy by up to 0.56 J/m², so it isn't given as a value. The slab's free planes may have distorted too, so its other values are less sure.", "The cut breaks 7.4 Ge–Se (2.38 Å) bonds per nm², besides 14.8 Yb–Se (3.66 to 3.69 Å) contacts, for the two new faces together.", "The remaining notes are on the crystal's structure and ground state.", "Another structure of this formula, one built by analogy with a form of Sr₂GeSe₄, in space group Ama2, lies 45 meV per atom below the crystal.", "The magnetic order is undecided, since no order with opposed spins was tried. DFT often gives a metal weak moments that the real one lacks, so this one's may not be real.", "r²SCAN puts ytterbium's filled 4f states too high, which often closes a gap, and then makes its magnetic order unreliable. In that functional the crystal's electrons nearly fill whole bands, so the real one may well be a semiconductor.", "Its moment on Yb probably comes from its 4f states lying too high, since divalent Yb has none."]}, "run_times": {"this_property": ["The learned potential PET-OMat, first guess at the structure, which DFT may not use (14 atoms): 12 s on 4 vCPUs (AMD EPYC).", "The learned potential PET-OMat, screening and relaxations of candidate slabs, 3 runs (at most 96 atoms): from 1.7 min (1 face) to 9.9 min (15 faces) on 16 vCPUs, summing to 14 min.", "r²SCAN+rVV10 relaxation in a fixed cell, with its SCF unconverged, 2 runs (56 atoms, 18 k-points, spin-polarised, cell with vacuum): 32 to 49 min each on 32 vCPUs (AMD EPYC).", "r²SCAN+rVV10 relaxation in a fixed cell, with its SCF unconverged, 2 runs (42 atoms, 18 k-points, spin-polarised, cell with vacuum): 17 to 60 min each on 16 vCPUs.", "r²SCAN+rVV10 relaxation in a fixed cell, out of memory, 2 runs (18 k-points, spin-polarised, cell with vacuum): 3 s (42 atoms) and 4 s (56 atoms) on 32 vCPUs (Intel Xeon).", "r²SCAN+rVV10 relaxation in a fixed cell, 3 runs (spin-polarised, cell with vacuum): from 2.5 min (28 atoms, 30 k-points, 6 steps) to 9.9 min (56 atoms, 18 k-points, 10 steps) on 16 vCPUs, summing to 17 min.", "r²SCAN+rVV10 single point, 6 runs (spin-polarised): from 76 s (28 atoms, 56 k-points, cell with vacuum) to 11 min (14 atoms, 720 k-points) on 16 vCPUs, summing to 25 min.", "Together these used 79 vCPU-hours.", "These runs were for 5 cuts of its faces together."]}}